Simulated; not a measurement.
{"formula": "Ni3V2O8", "space_group": "Cmce", "property": "relaxed structure and ground state", "method": {"name": "PBE+U (U = 6.2 eV on Ni and 2.4 eV on V)", "program": "dft", "in_general": "The crystal is relaxed with density functional theory in a plane-wave PAW code, using PBE+U, with spin. That is PBE, a GGA functional, with Dudarev's U of 2.4 eV on V, 2.8 eV on Cr, 3.9 eV on Mn, 3.5 eV on Fe, 3.32 eV on Co, 6.2 eV on Ni, 4.38 eV on Mo and 6.2 eV on W. DFT starts from a learned potential's guess (PET-MAD or PET-OMat) where that lies near the starting structure, and from the starting structure too where the guess goes far. A few collinear magnetic orders are tried wherever a moment survives, and the relaxation keeps the starting symmetry unless such an order, or an order of the orbitals, lowers it. All this is at 0 K, for perfectly ordered crystals, without zero-point energy, spin–orbit coupling or long-range dispersion forces. Each U acts on the metal's d orbitals, made orthogonal to its neighbours' orbitals. The values are those that Wang et al. use (2021, Sci. Rep. 11, 15496), but we refitted V's, Cr's and Fe's to measured enthalpies, since theirs act on other orbitals and are too strong on these. With a U the d electrons can settle in several states. So where a magnetic ion's electrons have a choice of orbitals, or a magnet has little or no gap, the DFT code searches for the lowest state within the cell. Where its orbitals have less symmetry than the crystal, the atoms are free to follow.", "caveats": ["The reference energies of O₂, F₂, Cl₂ and each metal with a U, and most values of U, were fitted to measured formation enthalpies, which may have included this crystal's."]}, "values": {"volume_Å3_per_atom": 11.24, "density_g_per_cm3": 4.61, "formation_energy_eV_per_atom": -1.879, "band_gap_eV": 2.91, "least_direct_gap_eV": 2.95, "magnetic_order": "ferrimagnetic", "net_spin_moment_μB_per_formula_unit": 2.0, "largest_atomic_spin_moment_μB": 1.71}, "structure": {"cell": {"a": 6.037, "b": 11.561, "c": 8.372}, "sites": [["Ni", "4a", 0, 0, 0], ["Ni", "8e", 0.25, 0.131, 0.25], ["V", "8f", 0, 0.1232, 0.619], ["O", "8f", 0, -0.0006, 0.2455], ["O", "8f", 0, 0.2496, 0.2272], ["O", "16g", 0.2303, 0.1182, 0.5005]], "relaxed_in": "PBE+U (U = 6.2 eV on Ni and 2.4 eV on V)", "starting_structure": "a measured one from the Crystallography Open Database", "before_relaxation": {"space_group": "Cmce", "cell": {"a": 5.933, "b": 11.385, "c": 8.239}, "sites": [["Ni", "4a", 0, 0, 0], ["Ni", "8e", 0.25, 0.131, 0.25], ["V", "8f", 0, 0.124, 0.62], ["O", "8f", 0, 0.001, 0.241], ["O", "8f", 0, 0.249, 0.233], ["O", "16g", 0.237, 0.121, 0.495]]}}, "measured": ["Measured at an unlisted temperature: a = 5.933 Å, b = 11.385 Å and c = 8.239 Å (Isasi, Journal of Alloys and Compounds 322, 89, 2001; COD 1526438). The relaxed volume is 5.0% larger. In the measured cell, the relaxed fractional coordinates put every atom within 0.07 Å of its measured place."], "notes_on_the_results": {"notes": ["Relaxed Ni₃V₂O₈: space group Cmce, 26 atoms in the primitive cell, 11.24 Å³ per atom, 4.61 g/cm³", "Neighbours: Ni1 has 6 O (2 at 2.06 and 4 at 2.13 Å) [NiO₆ octahedron, angles 80 to 100°]. Ni2 has 6 O (2 at 2.05, 2 at 2.11 and 2 at 2.14 Å) [NiO₆ octahedron, angles 86 to 96°]. V has 4 O (2 at 1.71, 1 at 1.73 and 1 at 1.82 Å) [VO₄ tetrahedron]. O1 has 1 V at 1.82 Å and 3 Ni (1 at 2.06 and 2 at 2.14 Å). O2 has 1 V at 1.73 Å and 2 Ni at 2.05 Å. O3 has 1 V at 1.71 Å and 2 Ni at 2.11 and 2.13 Å. The shortest Ni–Ni distance is 2.99 Å, Ni–V 3.40 Å and V–V 3.48 Å.", "Formation energy: −1.879 eV per atom, from Ni's fitted energy, V's fitted energy and O₂'s fitted energy.", "Magnetism: undecided, since the lowest states are too close to rank with confidence. One has opposed spins and no net moment, and the results here are for another, which is ferrimagnetic, with a net moment of 2.00 μB per formula unit (μ₀M = 0.160 T). Spins are opposed in half of the Ni1–Ni2 pairs at 2.99 Å and in all of the Ni2–Ni2 pairs at 3.02 Å. The moments within atomic spheres, whose radii are about 0.4 of each atom's shortest bond and so grow with it, are Ni1 1.71, Ni2 ±1.71, V 0.04 μB.", "This is the lowest state found from 19 collinear starts. On the structure relaxed from parallel spins, rougher runs with fewer k-points give the states these energies in meV per Ni, by the share of pairs that are opposed: this order (half of Ni1–Ni2 at 2.99 Å, none of Ni2–Ni2 at 5.01 Å, none of Ni1–Ni1 at 5.16 Å and all of Ni2–Ni2 at 5.17 Å), −0.6; half of Ni1–Ni2 at 2.99 Å, none of Ni2–Ni2 at 5.01 Å, all of Ni1–Ni1 at 5.16 Å and all of Ni2–Ni2 at 5.17 Å, −0.6; half of Ni1–Ni2 at 2.99 Å, all of Ni2–Ni2 at 5.01 Å, all of Ni1–Ni1 at 5.16 Å and all of Ni2–Ni2 at 5.17 Å, −0.4; parallel, 0; all of Ni1–Ni2 at 2.99 Å, none of Ni2–Ni2 at 5.01 Å, none of Ni1–Ni1 at 5.16 Å and none of Ni2–Ni2 at 5.17 Å, +0.2. With the full k-points, and relaxed only where that promised a gain, this state lies 0.6 meV per Ni below parallel spins. Relaxing this order promised next to no gain, so its structure is the one to which the parallel start relaxed. In the rougher runs, an opposed order at −0.1 meV per Ni has a gap in PBE+U that is 0.36 eV wider than parallel spins'. The list leaves out further states, from −0.3 up.", "Occupations of the d shells' natural orbitals, out of 1 for each spin, with U = 6.2 eV on Ni and 2.4 eV on V: Ni1, majority 1.00 × 3, 0.99 × 2 and minority 1.00 × 3, 0.14, 0.11; Ni2, majority 1.00 × 3, 0.99 × 2 and minority 1.00 × 3, 0.13, 0.12; V, majority 0.36, 0.35, 0.33, 0.30 × 2 and minority 0.35, 0.34, 0.33, 0.29, 0.28.", "Band gap (PBE+U): 2.91 eV, from the top of the valence bands at a point near k = (0, 0.67, 0) in the majority spin to the bottom of the conduction bands at a point near k = (0.06, 0, 0.42) in the other. The least direct gap within one spin is 2.95 eV, at a point near k = (0, 0.53, 0). Here k is in the reciprocal axes of the conventional cell."]}, "run_times": {"this_calculation": ["The learned potential PET-OMat, first guess at the structure, which DFT may not use (26 atoms): 10 s on 4 vCPUs (AMD EPYC).", "PBE+U single point, 19 runs (spin-polarised): from 14 s (26 atoms, 24 k-points, light settings) to 43 s (52 atoms, 12 k-points, light settings) on 4 vCPUs (AMD EPYC), summing to 7.6 min.", "PBE+U single point, 4 runs (26 atoms, 144 k-points, spin-polarised): 12 to 29 s each on 16 vCPUs, summing to 91 s.", "PBE+U relaxation (26 atoms, 45 k-points, spin-polarised, 7 steps): 12 s on 16 vCPUs (AMD EPYC).", "PBE+U single point (26 atoms, 24 k-points, light settings): 14 s on 4 vCPUs (AMD EPYC).", "PBE+U single point with band energies, 3 runs (26 atoms, 144 k-points, spin-polarised): from 16 s (bands at 22 k-points) to 22 s (bands at 65 k-points) on 16 vCPUs (AMD EPYC), summing to 59 s.", "Together these used 75 vCPU-minutes."]}}